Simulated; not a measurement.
{"formula": "CaLaCoNbO6", "space_group": "Pc", "property": "refractive index and optical absorption", "method": {"name": "r²SCAN+U by independent particles, moved to HSE06's gap, without excitons, local fields, phonons or spin–orbit coupling", "program": "dft", "known_error": "We have no test on magnets, and in our tests on 54 other crystals with direct gaps over 1.2 eV, it missed the refractive index measured below the gap by 3% on average."}, "notes": ["In a magnet one shift for all transitions is crude, and those within an ion's own shell, which colour many such crystals, are missing. r²SCAN+U misplaces the f levels of La, so the transitions from or to them are unreliable.", "The onsets share the error of HSE06's gap. In our tests on 44 magnetic insulators of 3d metals, HSE06 missed the measured gap, mostly an edge of absorption, by 0.7 eV on average, and was usually too wide.", "The remaining notes are on the crystal's structure and ground state.", "In our tests on oxides, the gap in r²SCAN with a U missed measured ones by 0.5 eV on average, and was about as often too wide as too narrow.", "r²SCAN+U can choose the wrong magnetic order, or give one to a crystal that really has none."], "structure": {"cell": {"a": 5.535, "b": 5.682, "c": 9.631, "beta": 124.93}, "sites": [["Ca", "2a", 0, 0.1965, 0], ["La", "2a", 0.4733, 0.2961, 0.4967], ["Co", "2a", 0.2339, 0.2513, 0.7484], ["Nb", "2a", 0.7329, 0.2464, 0.2465], ["O", "2a", 0.0649, 0.0468, 0.2926], ["O", "2a", 0.3978, 0.4435, 0.2018], ["O", "2a", 0.4852, 0.0361, 0.6982], ["O", "2a", 0.5884, 0.2768, 0.0056], ["O", "2a", 0.8895, 0.2168, 0.4907], ["O", "2a", 0.9784, 0.4652, 0.8007]], "relaxed_in": "r²SCAN+U (U = 2.3 eV on Co)", "starting_structure": "a calculated one from the Materials Project"}, "values": {"refractive_index_at_long_wavelengths": 2.15, "electronic_permittivity": 4.64, "refractive_index_at_589_nm": 2.22, "refractive_index_at_589_nm_by_polarisation": {"at 20° from c": 2.2, "at 15° from a": 2.22, "along b": 2.23}, "birefringence_at_long_wavelengths": 0.024, "birefringence_at_589_nm": 0.029, "abbe_number": 25, "onset_of_direct_absorption_at_1_per_μm_eV": 4.07, "onset_above_band_gap_eV": 0.19, "onset_of_direct_absorption_at_10_per_μm_eV": 4.4, "direct_absorption_at_589_nm_per_μm": 0, "efficiency_of_an_ideal_solar_cell_0.5_μm_thick_by_direct_absorption_percent": 0.0}, "ground_state": {"method": "r²SCAN+U", "program": "dft", "energy_above_hull_meV_per_atom": 0, "magnetic_order": "antiferromagnetic"}, "notes_on_the_results": {"notes": ["Every transition is moved up by 0.88 eV, which makes the least direct gap 4.00 eV, as in HSE06. The band gap in HSE06 is 3.88 eV, and without phonons nothing is absorbed between the two.", "The transition across r²SCAN+U's least direct gap is forbidden or nearly so: its Kane energy 2|p|²/m is under 0.01 eV. The first transition at that point whose mean Kane energy is 1 eV or more lies 1.61 eV higher.", "The polarisations' onsets lie close together: their spread, from where one reaches 1 per μm to where all do, is 0.03 eV.", "Up to 11 eV, the mean ε₂, smoothed by 0.1 eV, has peaks of 2.5 at 4.8 eV, 6.6 at 6.2 eV and 5.8 at 9.6 eV."]}, "run_times": {"this_property": ["HSE06 single point with band energies (40 atoms, 12 k-points, bands at 7 k-points, spin-polarised): 4.5 min on 16 vCPUs (AMD EPYC).", "r²SCAN+U single point with independent-particle optics (40 atoms, 80 k-points, 393 bands, k·p interpolation between the k-points, spin-polarised): 5.3 min on 16 vCPUs (AMD EPYC).", "r²SCAN+U single point with independent-particle optics (40 atoms, 80 k-points, 1 k-point for the optics, 168 empty bands, spin-polarised): 4.1 min on 16 vCPUs (AMD EPYC).", "Together these used 3.7 vCPU-hours."]}}